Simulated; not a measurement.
{"molecule": "PtF2", "what": "How platinum difluoride ionises, takes up an electron and breaks into ions, in the gas", "formula": "F2Pt", "about": "Each species is calculated as one molecule in vacuum, in its lowest form found. Molecules are chosen to fill series, and some have never been made.", "series": ["The ions of MF2, in the gas", "The ions of PtX2, in the gas", "The ions of PtFₙ, in the gas", "The ions of PtF₂₋ₙ(acac)ₙ, in the gas", "Ions by the loss of F from MF2, in the gas", "Ions by the loss of X from PtX2, in the gas", "Ions by the loss of F from PtFₙ, in the gas"], "method": {"program": "PySCF 2.15.1, with density fitting. Our own code converges most of its orbitals, by direct minimisation, moves the atoms, and does some of its sums in a faster order.", "structures": "Relaxed in ωB97X-D3(BJ) and def2-TZVP (def2-SVP on C and H past 12 atoms), with core potentials beyond Kr, and with diffuse s and p functions for an anion. Differences of its forces gave the harmonic vibrations. Hirshfeld's charges and spins rest on spherical, spin-restricted Hartree–Fock atoms in their ground configurations, with fractional fillings.", "search": "A neutral's shapes, conformers and spins were searched with the learned potential OrbMol-v2, and then with DFT. Each ion was relaxed in its likely spins, first in def2-SVP, from the neutral's structure, from forms that the potential proposed and, with up to 8 atoms, from stretched and bent ones. It's the lowest form that any start reached, even if its bonds changed. Other isomers weren't searched for, and may lie lower.", "energies": "Differences of single points on those structures, with all electrons and scalar relativity (X2C), in x2c-TZVPPall with diffuse s, p and d functions (on H, x2c-TZVPall with a diffuse s). Each electronic state is the lowest found in ωB97X-D3(BJ), and the other methods start from it. Open shells are unrestricted, and so is a singlet where that was found to lower it. The main method is ωB97M-V, whose VV10 term is added after convergence, and B2GP-PLYP is a double hybrid. Each species has the spin that is lowest in ωB97M-V, unless all three other functionals put another lower. PBE0, and r²SCAN more so, tend to spread a hole or an extra electron too widely, which makes such ions too stable. An anion counts only if it holds its electron, in ωB97M-V and at its own structure, since the energy of one that doesn't depends on the basis.", "CCSD(T)": "On BHandHLYP's determinant of the same state, in x2c-QZVPPall with diffuse s to f functions (on H, x2c-TZVPPall with diffuse s and p). The empty orbitals are cut to the natural ones with fillings over about 10⁻⁴, and MP2 adds the rest. The valence is correlated, with the outer core of groups 1 to 12 and the filled d shell of groups 13 and 14. It isn't extrapolated to a complete basis.", "shared_terms": "Every method's value includes the same spin–orbit shift, from two-component X2C with Boettger's screening, in a split-valence basis, with 30% exact and 70% non-collinear Slater exchange, whose spin part is scaled where a transition metal's spin would otherwise change. In tests that scaling itself lowered a state by up to 0.14 eV (2% of an ionisation energy), and which states had it isn't recorded. The shift can also miss much of a degenerate level's lowering, which matters most in small radicals of heavy metals. Adiabatic values and thresholds are for 0 K, with the same unscaled zero-point energies. Vertical ones have none. An affinity is positive where the anion lies below the neutral.", "neutrals_whose_search_was_refined_in_PBE0-D3(BJ)_in_dft": ["PtF2", "PtF"]}, "checks_against_measurements": ["On 24 measured vertical ionisation energies of transition metals' compounds (d⁰ and d¹⁰ halides and oxides, metallocenes and two carbonyls), ωB97M-V is off by a mean of 0.22 eV (2.3%), which passes the limit of 5% that was set beforehand, as do its trends. It had no case like this one, so this counts as unchecked.", "On 23 measured adiabatic ionisation energies of transition metals' compounds (small oxides, carbonyls, Cp compounds and three monofluorides), ωB97M-V is off by a mean of 0.22 eV (2.9%), which passes the limit of 5% that was set beforehand, as do its trends. It had no case like this one, so this counts as unchecked.", "On 36 measured adiabatic electron affinities of transition metals' compounds (mostly oxides and carbonyls, with only two halides), ωB97M-V is off by a mean of 0.20 eV (9.8%), which passes the limit of 12% that was set beforehand, as do its trends. It had no case like this one, so this counts as unchecked.", "On 14 measured vertical detachment energies (two thirds of them of metal halides' closed-shell anions), ωB97M-V is off by a mean of 0.13 eV (2.7%), but that is too few to judge. It gave no value for 1 more. Its mean signed error is -2.0%, and its largest is 0.22 eV. Its differences between related molecules are 17% off, and 5 of the 5 that are clearly not zero have the right sign. The other methods' mean errors are PBE0-D3(BJ) 11.1% on 14, r²SCAN-D4 15.0% on 14, B2GP-PLYP-D3(BJ) 5.4% on 14, CCSD(T) 1.2% on 14.", "On 16 measured thresholds of dissociative ionisation (of halomethanes, three hydrides and three carbonyls), ωB97M-V is off by a mean of 0.25 eV (2.1%), which passes the limit of 3% that was set beforehand, as do its trends. It had no case like this one, so this counts as unchecked.", "Vertical affinities and the other thresholds have no check of their own."], "check_of_the_search": "120 of these molecules, of up to 25 atoms, were drawn at random and calculated again from other starts, with twice the search. Of 63 main-group ones, 59 kept their ionisation energies and adiabatic affinity within 0.05 eV (about 0.5% of an ionisation energy), and in 1 a value changed by over 0.2 eV or only one search found the ion. Of 57 with a transition metal, 54 kept their ionisation energies and adiabatic affinity within 0.05 eV (about 0.5% of an ionisation energy), and in none a value changed by over 0.2 eV or only one search found the ion.", "check_in_a_second_code": "Psi4 1.11 repeated ωB97M-V's single points for 56 small molecules drawn at random, from its own first guess and with no search for the electronic state. Of 99 adiabatic ionisation energies and affinities, 88 agree within 0.02 eV (about 0.2% of an ionisation energy, or 1% of an affinity), and 9 differ by over 0.1 eV. In 8 of those Psi4's total energies are the higher, as they would be if it stopped in a higher state. The median difference is 0.3 meV. ", "doubts": ["Some of these results are doubtful; see the notes after them."], "ionisation": {"vertical_ionisation_energy": {"eV": {"ωB97M-V": 11.46, "PBE0-D3(BJ)": 11.4, "r²SCAN-D4": 11.44, "B2GP-PLYP-D3(BJ)": 11.5, "CCSD(T)": 11.61}, "agreement": "They agree on its sign, and span 0.21 eV (2% of ωB97M-V's).", "of_which_eV": {"spin–orbit": 0.15}}, "adiabatic_ionisation_energy": {"eV": {"ωB97M-V": 11.37, "PBE0-D3(BJ)": 11.3, "r²SCAN-D4": 11.38, "B2GP-PLYP-D3(BJ)": 11.42, "CCSD(T)": 11.55}, "agreement": "They agree on its sign, and span 0.25 eV (2% of ωB97M-V's).", "of_which_eV": {"zero-point": 0.01, "spin–orbit": 0.15}}, "the_ion's_relaxation_from_the_neutral's_structure_in_ωB97M-V_eV": -0.1, "the_orbital_that_is_emptied_in_ωB97M-V": {"percent_on": {"Pt 5d": 47, "Pt 6s": 40, "F 2p": 10}, "rms_radius_Å": 1.3, "without_that_electron_it_is_a": "quartet"}}, "attachment": {"vertical_electron_affinity": {"eV": {"ωB97M-V": 2.91, "PBE0-D3(BJ)": 2.89, "r²SCAN-D4": 2.72, "B2GP-PLYP-D3(BJ)": 3.04, "CCSD(T)": 3.0}, "agreement": "They agree on its sign, and span 0.32 eV (11% of ωB97M-V's).", "of_which_eV": {"spin–orbit": -0.02}}, "adiabatic_electron_affinity": {"eV": {"ωB97M-V": 3.16, "PBE0-D3(BJ)": 3.07, "r²SCAN-D4": 2.91, "B2GP-PLYP-D3(BJ)": 3.24, "CCSD(T)": 3.21}, "agreement": "They agree on its sign, and span 0.33 eV (10% of ωB97M-V's).", "of_which_eV": {"zero-point": 0.02, "spin–orbit": 0.0}}, "anion's_vertical_detachment_energy": {"eV": {"ωB97M-V": 3.37, "PBE0-D3(BJ)": 3.32, "r²SCAN-D4": 3.15, "B2GP-PLYP-D3(BJ)": 3.49, "CCSD(T)": 3.43}, "agreement": "They agree on its sign, and span 0.34 eV (10% of ωB97M-V's).", "of_which_eV": {"spin–orbit": -0.09}}, "the_ion's_relaxation_from_the_neutral's_structure_in_ωB97M-V_eV": -0.22, "the_extra_electron's_orbital_in_the_relaxed_anion_in_ωB97M-V": {"percent_on": {"Pt 5d": 80, "F 2p": 20}, "rms_radius_Å": 1.2, "without_that_electron_it_is_a": "triplet"}}, "breaking": {"a_threshold_is": "The least energy that an electron has to bring, for two parts at rest in their lowest forms. An ion can appear later than that, since no barrier or rate of breaking is calculated, and attachment happens only at the molecule's resonances, which aren't calculated either. A negative threshold means that the step gives out energy. To break a bond into neutrals or an ion pair, an electron usually has to excite the molecule first, which can take several eV more than the energy given. Only the breaks that are listed were calculated, and another, such as one within a ligand or the loss of H2 or HX, may need less.", "breaks": [{"parts": [{"species": "PtF", "name": "platinum monofluoride", "spins": {"PtF": "doublet", "PtF⁺": "triplet", "PtF⁻": "singlet"}, "in_ωB97M-V_eV": {"adiabatic ionisation energy": 9.87, "adiabatic electron affinity": 2.05}}, {"species": "F", "name": "fluorine atom", "spins": {"F": "doublet", "F⁺": "triplet", "F⁻": "singlet"}, "in_ωB97M-V_eV": {"adiabatic ionisation energy": 17.43, "adiabatic electron affinity": 3.34}}], "thresholds": [{"bond dissociation energy at 0 K": "PtF2 → PtF + F", "eV": {"ωB97M-V": 4.37, "PBE0-D3(BJ)": 4.51, "r²SCAN-D4": 5.1, "B2GP-PLYP-D3(BJ)": 4.45, "CCSD(T)": 4.59}, "agreement": "They agree on its sign, and span 0.73 eV (17% of ωB97M-V's).", "of_which_eV": {"zero-point": -0.07, "spin–orbit": 0.13}}, {"dissociative ionisation": "e⁻ + PtF2 → PtF⁺ + F + 2 e⁻", "eV": {"ωB97M-V": 14.23, "PBE0-D3(BJ)": 14.36, "r²SCAN-D4": 14.89, "B2GP-PLYP-D3(BJ)": 14.4, "CCSD(T)": 14.49}, "agreement": "They agree on its sign, and span 0.66 eV (5% of ωB97M-V's).", "of_which_eV": {"zero-point": -0.06, "spin–orbit": -0.13}, "dissociation_energy_of_PtF2⁺_into_these_in_ωB97M-V_eV": 2.86}, {"dissociative ionisation": "e⁻ + PtF2 → PtF + F⁺ + 2 e⁻", "eV": {"ωB97M-V": 21.8, "PBE0-D3(BJ)": 21.94, "r²SCAN-D4": 22.63, "B2GP-PLYP-D3(BJ)": 21.82, "CCSD(T)": 21.92}, "agreement": "They agree on its sign, and span 0.83 eV (4% of ωB97M-V's).", "of_which_eV": {"zero-point": -0.07, "spin–orbit": 0.13}, "dissociation_energy_of_PtF2⁺_into_these_in_ωB97M-V_eV": 10.42}, {"dissociative attachment": "e⁻ + PtF2 → PtF⁻ + F", "eV": {"ωB97M-V": 2.31, "PBE0-D3(BJ)": 2.29, "r²SCAN-D4": 2.57, "B2GP-PLYP-D3(BJ)": 2.07, "CCSD(T)": 2.09}, "agreement": "They agree on its sign, and span 0.50 eV (22% of ωB97M-V's).", "of_which_eV": {"zero-point": -0.07, "spin–orbit": 0.17}, "dissociation_energy_of_PtF2⁻_into_these_in_ωB97M-V_eV": 5.48}, {"dissociative attachment": "e⁻ + PtF2 → PtF + F⁻", "eV": {"ωB97M-V": 1.03, "PBE0-D3(BJ)": 1.29, "r²SCAN-D4": 1.81, "B2GP-PLYP-D3(BJ)": 1.1, "CCSD(T)": 1.25}, "agreement": "They agree on its sign, and span 0.78 eV (76% of ωB97M-V's).", "of_which_eV": {"zero-point": -0.07, "spin–orbit": 0.13}, "dissociation_energy_of_PtF2⁻_into_these_in_ωB97M-V_eV": 4.2}, {"ion pair": "e⁻ + PtF2 → PtF⁺ + F⁻ + e⁻", "eV": {"ωB97M-V": 10.9, "PBE0-D3(BJ)": 11.14, "r²SCAN-D4": 11.6, "B2GP-PLYP-D3(BJ)": 11.05, "CCSD(T)": 11.15}, "agreement": "They agree on its sign, and span 0.70 eV (6% of ωB97M-V's).", "of_which_eV": {"zero-point": -0.06, "spin–orbit": -0.12}}]}], "notes": ["In ωB97M-V the lowest dissociative ionisation here is e⁻ + PtF2 → PtF⁺ + F + 2 e⁻, at 14.23 eV. It's the lowest in the other methods too.", "In ωB97M-V the lowest dissociative attachment here is e⁻ + PtF2 → PtF + F⁻, at 1.03 eV. It's the lowest in the other methods too."]}, "structures": [{"species": "PtF2", "spin": "triplet", "⟨S²⟩_in_ωB97M-V": 2.01, "spins_relaxed": ["singlet", "triplet"], "electronic_energies_of_other_low_spins_over_this_one_eV": {"singlet": {"ωB97M-V": 0.37, "PBE0-D3(BJ)": 0.35, "r²SCAN-D4": 0.33, "B2GP-PLYP-D3(BJ)": 0.4, "note": "This is a mixture of spins (⟨S²⟩ is 1.00 in ωB97M-V), so the pure singlet's gap may differ much. It's probably about twice as large."}}, "in_ωB97X-D3(BJ)": {"parts": [{"part": "Pt", "count": 1, "Hirshfeld_charge_e": 0.46, "Hirshfeld_spin": 1.5}, {"part": "F", "count": 2, "distances_Å": {"Pt–F": 1.836}, "Hirshfeld_charge_e": -0.23, "Hirshfeld_spin": 0.25}], "angles_degrees": {"F–Pt–F": [180]}, "zero_point_energy_eV": 0.106, "harmonic_wavenumbers_cm⁻¹": "159 161 668 727", "atoms_Å": "Pt 0.000 0.000 0.000; F -1.561 0.246 0.935; F 1.561 -0.246 -0.935"}}, {"species": "PtF2⁺", "spin": "quartet", "⟨S²⟩_in_ωB97M-V": 3.76, "spins_relaxed": ["doublet", "quartet"], "electronic_energies_of_other_low_spins_over_this_one_eV": {"doublet": {"ωB97M-V": 0.36, "PBE0-D3(BJ)": 0.3, "r²SCAN-D4": 0.12, "B2GP-PLYP-D3(BJ)": 0.33, "note": "This is a mixture of spins (⟨S²⟩ is 1.76 in ωB97M-V), so the pure doublet's gap may differ much."}}, "starts_relaxed": {"by the learned potential": 36, "by DFT": 12}, "in_ωB97X-D3(BJ)": {"parts": [{"part": "Pt", "count": 1, "Hirshfeld_charge_e": 1.12, "Hirshfeld_spin": 2.17}, {"part": "F", "count": 2, "distances_Å": {"Pt–F": 1.789}, "Hirshfeld_charge_e": -0.06, "Hirshfeld_spin": 0.41}], "angles_degrees": {"F–Pt–F": [180]}, "zero_point_energy_eV": 0.118, "harmonic_wavenumbers_cm⁻¹": "164 165 766 812", "atoms_Å": "Pt 0.000 0.000 0.000; F -1.437 0.362 1.002; F 1.437 -0.363 -1.002"}}, {"species": "PtF2⁻", "spin": "doublet", "⟨S²⟩_in_ωB97M-V": 0.75, "starts_relaxed": {"by the learned potential": 20, "by DFT": 6}, "in_ωB97X-D3(BJ)": {"parts": [{"part": "Pt", "count": 1, "Hirshfeld_charge_e": -0.15, "Hirshfeld_spin": 0.84}, {"part": "F", "count": 2, "distances_Å": {"Pt–F": 1.94}, "Hirshfeld_charge_e": -0.42, "Hirshfeld_spin": 0.08}], "angles_degrees": {"F–Pt–F": [180]}, "zero_point_energy_eV": 0.084, "harmonic_wavenumbers_cm⁻¹": "132 136 534 557", "atoms_Å": "Pt 0.000 0.000 0.000; F -1.640 0.289 0.995; F 1.640 -0.289 -0.995"}}], "notes_on_the_results": {"doubts": ["The singlet of PtF⁺ lies too close to its triplet to be sure of its spin."]}, "run_times": ["ωB97X-D3(BJ) relaxations of a neutral species, with its vibrations, and its single points in four functionals and with spin–orbit coupling, and its ions at that structure, its Hartree–Fock orbitals and its dipole in small fields, in PySCF, 3 runs (1 to 3 atoms): 14 to 655 s each on 4 vCPUs (AMD EPYC).", "CCSD(T) in a quadruple-zeta basis, in PySCF, 9 runs (2 to 3 atoms): 75 to 303 s each on 8 vCPUs (AMD EPYC, Intel Xeon).", "search over the ions' shapes, conformers and spins, with the learned potential OrbMol-v2 (3 atoms): 20 s on 4 vCPUs (AMD EPYC).", "ωB97X-D3(BJ) relaxations of a cation, with its vibrations, and its single points in four functionals and with spin–orbit coupling, in PySCF, 3 runs (1 to 3 atoms): 10 to 399 s each on 4 vCPUs (AMD EPYC).", "ωB97X-D3(BJ) relaxations of an anion, with its vibrations, and its single points in four functionals and with spin–orbit coupling, in PySCF, 3 runs (1 to 3 atoms): 13 to 461 s each on 4 vCPUs (AMD EPYC).", "CCSD(T) in a quadruple-zeta basis, in PySCF, 3 runs (1 atoms): 7 to 8 s each on 4 vCPUs (AMD EPYC)."]}